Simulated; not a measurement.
{"series": "The resistivity of Ar in place of an atom in conductors for wiring (those whose own defects typically add over 60 µΩ·cm per at.%)", "what_changes": "the conductor, and the site in a compound", "about": "These values are gathered from the members' own records, and the series may have further members that aren't given here. A pair of members is compared in the methods that have both. The methods disagree on it if two put it in opposite orders, each by more than any stated margin, and it's otherwise too close to tell if one is within that margin. Signs are counted likewise. A percentage is null where the mean size is within the margin. Agreement between methods doesn't show that they're right.", "quantities": [{"quantity": "the added resistivity in the dilute limit, in µΩ·cm per at.%, as a mean over directions", "methods_and_checks": ["The cold residual resistivity of a lone relaxed defect, by plane-wave PAW DFT, with no spin–orbit coupling. This method passed its lab check on elemental metals. The main method differed from the measured residual resistivities of 67 solutes and vacancies, in 12 elemental metals, by 30% on average, where our limit for passing is 35%. The 6 vacancies were off by a factor of 1.6 on average (5 too high), and the 12 solutes in cobalt by a factor of 1.6 on average (11 too low). The worst was a magnetic solute, too low by a factor of 4.9 in r²SCAN, but within a quarter in three other functionals. The main method differed from 6 less certain values, among them Ru's only two, by a factor of 2.3 on average. We found no measurement for Rh, Ir or a compound."], "members": [{"member": "CoSi: Ar on the Co site", "note": "Its final runs have a smearing of 0.03 eV, in place of our usual 0.1, unless this note says otherwise. Defects add very much in this crystal, as they do in semimetals. The value is only the slope at vanishing concentration, with the pure, cold crystal's Fermi level. A whole at.% would shift and blur the bands, and may add far less, as it may at room temperature. The small cell's value is 20% higher, so the large one's may not have converged. Its r²SCAN energy of formation is about 0.3 eV lower than in the small cell, and so may not have converged. In r²SCAN, PBEsol, RPBE and LAK the program warns that the defect's disturbance fills the supercell.", "r²SCAN": 1580.0, "PBEsol": 1400.0, "RPBE": 1350.0, "LAK": 1850.0}, {"member": "CoSi: Ar on the Si site", "r²SCAN": 1270.0, "PBEsol": 1550.0, "RPBE": 1620.0}, {"member": "MoSi2: Ar bound to a vacancy on the Mo site", "note": "Defects add very much in this crystal, as they do in semimetals. The value is only the slope at vanishing concentration, with the pure, cold crystal's Fermi level. A whole at.% would shift and blur the bands, and may add far less, as it may at room temperature. Its r²SCAN energy of formation is about 0.3 eV lower than in the small cell, and so may not have converged. In r²SCAN, PBEsol, RPBE and LAK the program warns that the defect's disturbance fills the supercell.", "r²SCAN": 178.0, "PBEsol": 163.0, "RPBE": 169.0, "LAK": 193.0}, {"member": "MoSi2: Ar on the Si site", "note": "Defects add very much in this crystal, as they do in semimetals. The value is only the slope at vanishing concentration, with the pure, cold crystal's Fermi level. A whole at.% would shift and blur the bands, and may add far less, as it may at room temperature. The small cell's value is 16% higher, so the large one's may not have converged. In LAK the program warns that the defect's disturbance fills the supercell.", "r²SCAN": 219.0, "PBEsol": 181.0, "RPBE": 189.0, "LAK": 272.0}], "agreement": {"margin": 0.1, "PBEsol against r²SCAN": {"on_each_member's_sign": {"agree": 4, "disagree": 0}, "on_each_pair's_order": {"agree": 5, "disagree": 1}, "mean_difference": 11.8, "mean_absolute_difference_as_percent_of_the_mean_size": 15.8, "mean_absolute_difference_in_changes_between_members_as_percent_of_their_mean_size": 26.7}, "RPBE against r²SCAN": {"on_each_member's_sign": {"agree": 4, "disagree": 0}, "on_each_pair's_order": {"agree": 5, "disagree": 1}, "mean_difference": 20.2, "mean_absolute_difference_as_percent_of_the_mean_size": 19.1, "mean_absolute_difference_in_changes_between_members_as_percent_of_their_mean_size": 33.5}, "LAK against r²SCAN": {"on_each_member's_sign": {"agree": 3, "disagree": 0}, "on_each_pair's_order": {"agree": 3, "disagree": 0}, "mean_difference": 113.0, "mean_absolute_difference_as_percent_of_the_mean_size": 17.1, "mean_absolute_difference_in_changes_between_members_as_percent_of_their_mean_size": 18.2}}}]}